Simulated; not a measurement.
{"formula": "BaMgPtAg", "space_group": "R3m", "property": "orbital make-up of the electronic states", "method": {"name": "r²SCAN, with Löwdin's projections of the states", "program": "our DFT code", "known_error": "In our tests on 61 crystals, our DFT code and VASP agreed within 0.05 eV on a centre and 1 point on a share nine times in ten, but another choice of orbitals often changes a share by 10 to 60% of itself, and typically moves a centre by 0.1 eV, or by 0.3 for an early metal's d and 0.7 for a metal's p."}, "notes": ["Our DFT code projects the states on free atoms' orbitals, made orthogonal by Löwdin's method, and our own script averages over energy, so counts and shares are approximate.", "A shell's centre is the mean energy of the middle 80% of its filled states, over all its element's atoms, and its marks are the means around their 10% and 90% points. Its count includes its share of the bonds, so a formally empty shell has one too.", "Energies are from the Fermi level, and states are counted down to −12 eV, or −17 for Ba 5p. A shell may have gaps between its marks, so its centre is a mean and needn't be a level. Weight in a distant band can pull a mark far out, and the centre too.", "Densities of states are of both spins, and are converged to about 5%, except beside narrow peaks and in dips. Those at the Fermi level are averaged over about 0.1 eV, so beside a steep edge they take in its tail.", "The empty d shell of Ba is projected on for the shares, and not for the counts.", "The d shell of Ba is wide enough to take in part of the neighbours' states, so its weight at the Fermi level can be too high.", "These states are calculated without spin–orbit coupling, which would split Ba 5p and Pt 5d."], "caution": "Some of these results are doubtful; see the notes after them.", "structure": {"cell": {"a": 4.642, "c": 16.844}, "sites": [["Ba", "3a", 0, 0, 0], ["Mg", "3a", 0, 0, 0.4882], ["Pt", "3a", 0, 0, 0.8008], ["Ag", "3a", 0, 0, 0.198]], "relaxed_in": "r²SCAN", "starting_structure": "a calculated one from the Alexandria database"}, "values": {"filled_shells": {"Ba 5p": {"electrons_per_atom": 6.0, "centre_eV": -13.84, "lower_mark_eV": -14.0, "upper_mark_eV": -13.7}, "Pt 5d": {"electrons_per_atom": 9.5, "centre_eV": -2.64, "lower_mark_eV": -4.1, "upper_mark_eV": -2.1}, "Ag 4d": {"electrons_per_atom": 9.9, "centre_eV": -5.13, "lower_mark_eV": -5.5, "upper_mark_eV": -3.9}}, "states_at_the_fermi_level_per_eV_per_atom": 0.31, "mean_states_per_eV_per_atom_in_ranges_from_the_fermi_level": {"−1.5 to 0 eV": 0.34, "−0.3 to 0 eV": 0.4, "0 to 0.3 eV": 0.31, "0 to 1.5 eV": 0.58}, "shares_at_the_fermi_level_percent": {"Ba 5d": 35, "Pt 5d": 12, "Ag 4d": 2, "the rest": 52}, "states_at_the_fermi_level_per_eV_per_atom_of_its_element": {"Ba 5d": 0.43, "Pt 5d": 0.14, "Ag 4d": 0.022}}, "ground_state": {"method": "r²SCAN", "program": "our DFT code", "energy_above_hull_meV_per_atom": 62, "magnetic_order": "none"}, "notes_on_the_results": {"notes": ["Within 1.5 eV of the Fermi level the density of states, per eV and atom and averaged over about 0.1 eV, is highest (1.08) at +1.45 eV. Within 1.5 eV of the Fermi level it is lowest (0.26) at −0.65 eV.", "The rest of the states lies in shells that aren't named, such as most elements' outer s, or in no orbital, as between the atoms. At the Fermi level it is so large that the named shells are a poor description. Most metals' empty p shells aren't projected on, so their neighbours' counts and shares take in part of that weight."]}, "run_times": {"this_property": ["Our DFT code, r²SCAN single point with density of states, 2 runs (4 atoms, 9×9×9 k-mesh, 17×17×17 k-mesh for the density of states): 18 to 20 s each on 16 vCPUs (AMD EPYC).", "Of these, the runs added for the analysis of the shells (methods run: r²SCAN) used 4.8 vCPU-minutes.", "Of these, the runs added for the analysis of the Fermi level (methods run: r²SCAN) used 5.3 vCPU-minutes.", "A calculation may also rest on runs that weren't added for it."]}}